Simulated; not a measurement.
{"formula": "BaSr2Pt7B2", "space_group": "R-3m", "property": "optical response and colour of a metal", "method": {"name": "r²SCAN", "program": "dft", "known_error": "In our tests on 21 metals, its reflectance near 633 nm missed the measured one by 4 percentage points in the median, but by 19 to 28 in copper, TiN and AuAl₂, and in an earlier test by 38 in VN."}, "notes": ["The spectrum is that of independent particles, without local fields or spin–orbit coupling. The free electrons' damping isn't calculated, but taken as 0.1 eV. The transitions between bands are smeared by 0.1 eV, and their lifetimes, which would smooth peaks and dips, are left out.", "A reflectance is a flat surface's at normal incidence, and the colour is that of its mirror reflection in daylight. They and ε are means over polarisations. The film is free-standing and has that mean ε, and the sunlight is AM1.5G. The sphere is far smaller than the wavelength, and a value for a range is a mean over photon energy.", "The lowest plasmon is taken as the first energy at which ε₁ rises through zero with an ε₂ under 2, or under 5 if that zero is sharp. The strongest peak of energy loss can lie far higher. Over 8 eV ε₁ often grazes zero, so the plasmon can be many eV wide, and another zero could have counted. Its energy hasn't been tested against measurement."], "values": {"unscreened_plasma_energy_of_free_electrons_eV": 3.15, "least_unscreened_plasma_energy_over_polarisations_eV": 2.63, "polarisation_of_plasmon_and_onset": "along c", "lowest_plasmon_eV": 12.39, "interband_onset_eV": null, "reflectance_percent": {"450 nm": 48, "550 nm": 51, "633 nm": 58, "650 nm": 60}, "permittivity_at_633_nm": {"ε1": -5.2, "ε2": 15}, "interband_ε2": {"0.5 eV": 39, "0.75 eV": 37, "1 eV": 53, "1.25 eV": 38, "1.5 eV": 27, "2 eV": 14, "3 eV": 9.6, "5 eV": 6.4}, "plasmonic_quality_−ε1/ε2_at_633_nm": 0.35, "colour_CIELAB": {"L*": 78, "a*": 2, "b*": 4, "C*": 5}, "sunlight_absorbed_by_an_opaque_piece_percent": 41, "daylight_through_a_10_nm_film_percent": 31, "width_of_hyperbolic_range_eV": 0.0, "absorption_of_a_small_sphere_in_water_um2_per_um3": {"400 to 700 nm": 21, "700 to 1350 nm": 4.3}, "mean_interband_ε2_from_800_to_2500_nm": 40}, "structure": {"cell": {"a": 5.66, "c": 23.115}, "sites": [["Ba", "3a", 0, 0, 0], ["Sr", "6c", 0, 0, 0.1448], ["Pt", "3b", 0, 0, 0.5], ["Pt", "18h", 0.1645, 0.8355, 0.3983], ["B", "6c", 0, 0, 0.3298]], "relaxed_in": "r²SCAN", "starting_structure": "a calculated one from the Open Quantum Materials Database"}, "ground_state": {"method": "r²SCAN", "program": "dft", "energy_above_hull_meV_per_atom": 46, "magnetic_order": "none"}, "notes_on_the_results": {"notes": ["The free electrons' plasma energy is 3.15 eV (2.6 across c and 4.0 along c). The plasmon is given for light polarised along c, where the crystal conducts best. That polarisation's ε₁ first rises through zero at 0.80 eV, but with an ε₂ of 41 that is too damped to count as a plasmon. The lowest zero that is sharp, or has little loss, is the plasmon at 12.39 eV.", "Up to 8 eV, the mean ε₂ of the transitions between bands has a local peak of 56 at 1.0 eV. For light polarised along c, the ε₂ of the transitions between bands is already over 1 at 0.3 eV, the lowest energy that is looked at, so no onset is given. A clear window, in which it stays under 1 just above the plasmon, is looked for only where the plasmon lies under 5 eV.", "At 633 nm, by axis, ε is −2.4 + 16i across c and −11 + 13i along c. Depending on the polarisation, it reflects 53% across c and 68% along c, a contrast of 14 points by the unrounded values.", "The absorption of a small sphere of it in water has no strong, clear peak between 0.5 and 5 eV, but rises to 57 μm² per μm³ by 5 eV. The sphere's plasmon needs ε₁ near −3.5 and a small ε₂.", "From 3.35 eV to 4.67 eV, ε₁ is negative for one polarisation and positive for another, and that is the widest of several such stretches. But to count as hyperbolic it has to be larger in size than ε₂ in both, and no such range is 0.05 eV wide. Within that stretch it comes nearest at 3.73 eV, where ε is 0.73 + 7.7i across c and −0.69 + 7.2i along c."]}, "run_times": {"this_property": ["r²SCAN single point with independent-particle optics (12 atoms, 320 k-points, 195 bands, k·p interpolation between the k-points): 4.4 min on 4 vCPUs (Intel Xeon)."]}}